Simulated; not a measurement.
{"property": "how strain changes a hop's barrier", "host": "α-Al2O3", "formula": "Al2O3", "defect": "an interstitial In", "symbol": "In_i", "method": "Plane-wave PAW DFT, in a supercell of 190 sites with one k-point away from Γ, Gaussian smearing of 0.01 eV and no symmetry, at 0 K and without vibrations, dispersion or spin–orbit coupling. The starts are the lowest form and the highest saddle of the lowest path for long-range travel that a search with elastic bands had found in r²SCAN, without strain and with an older build. r²SCAN relaxed the atoms to 0.005 eV/Å without strain, and to 0.01 at each strain of the series. The saddle, to twice those forces, came from a minimum-mode search that tested its curvature and order once but not its ends, and was mostly followed by relaxations across that mode and our own Newton steps along it. HSE06 and PBEsol each moved the atoms again, without strain. Each method has its own lattice and elastic constants, and its cutoff's middle is 570 eV in r²SCAN, 510 eV in HSE06 and 510 eV in PBEsol. Each relaxed cell was searched for lower electronic states. A strained one starts from the unstrained structure and magnetic order, so another form may come lower under strain. Dipoles come from the stress less the perfect supercell's, averaged over the defect's own symmetry. Charged formation energies have Kumagai and Oba's correction, with r²SCAN's static permittivity and its slope in the strain. Their dipoles take the band edge's own slope, in place of the program's estimated offset. A barrier is a plain difference of energies.", "known_error": "This kind missed its check against measurements. The main methods missed five measured migration volumes, all small, by 93% of their mean size on average. Only one was in a host with a gap, germanium, where r²SCAN has the right sign but over twice the size. No saddle's anisotropy was checked. A migration volume can depend on the supercell's size, mostly in oxides and Ge. In r²SCAN a larger supercell changed 13 of 77 migration volumes by over 10% and 0.5 Å³, with a median of 19% among those. Ten of them were among the 32 in oxides, and two among the five in Ge.", "definitions": "Strain and stress are positive in tension. The conventional cell's a lies along x and its b in the plane of x and y, and tensors are listed as xx, yy, zz, yz, xz and xy. The elastic dipole is minus the formation energy's slope in the strain, with the atoms' chemical potentials fixed. The relaxation volume is that energy's slope in the pressure, where 1 Å³ is 6.24 meV/GPa. It's the crystal's change of volume at a fixed number of sites. An atom's listed neighbours are only its nearest, and may leave out bonds that are over about a tenth longer. A charged defect's values depend on where its electrons go, and have the Fermi level tied to the valence band's top unless they name the conduction band. Where a strain splits either edge, dipoles and slopes take its mean. The barrier is the saddle's energy over the lowest form's, which needn't lie beside it, and leaves out the defect's formation. The migration dipole is the saddle's less the mean over the lowest form's orientations, and a positive migration volume means that pressure raises the barrier. Under biaxial strain the crystal is a film on the named plane with a free face, and under uniaxial stress a bar along the named direction with free sides, both by linear elasticity. Slopes are for the printed orientation under each equivalent plane or direction. The series takes at each sign the one that lowers the energy most, as if the defect could turn, and does so for the form and the saddle separately, so it gives the easiest copy of this hop, which needn't be enough for long-range travel. The barrier's slopes hold only while a strain splits the lowest form's orientations by less than kT.", "notes": ["In its lowest form the added In has taken a site of Al, and the atom between the sites is the Al that it ousted.", "Another saddle on the path lay within 0.15 eV of this one, and could become the highest under strain.", "Another form lay within 0.15 eV of the lowest, and could fall below it under strain.", "This charge needn't be the stable one at a given Fermi level.", "Without strain, one such path runs only along one line, or any equivalent one, and the search found none as low that spreads further."], "host_crystal": {"space_group": "R-3c", "a_b_c_Å": {"r²SCAN": [4.759, 4.759, 12.996], "HSE06": [4.753, 4.753, 12.98], "PBEsol": [4.774, 4.774, 13.014]}, "volume_per_atom_Å3": {"r²SCAN": 8.5, "HSE06": 8.46, "PBEsol": 8.56}, "bulk_modulus_GPa": {"r²SCAN": 255, "HSE06": 258, "PBEsol": 242}, "elastic_constants_in_r²SCAN_GPa": {"C11": 499, "C12": 162, "C13": 119, "C14": 22, "C24": -22, "C33": 503, "C44": 150, "C56": 22, "C66": 168}, "band_gap_eV": {"r²SCAN": 7.15, "HSE06": 8.17, "PBEsol": 6.04}, "gap_under_pressure_meV_per_GPa": {"r²SCAN": 49.6, "HSE06": 51.3, "PBEsol": 49.4}}, "lowest_form": {"charge": 1, "net_spin_μB": 0, "structure_in_r²SCAN": {"point_group_within_0.1_Å": "1", "in_words": "One In has 4 O at 2.10 to 2.44 Å and 1 Al at 2.88 Å, and lies 0.56 Å from a site of Al, which in the perfect crystal has 6 neighbours at a mean 1.91 Å. One Al lies between the sites, with 6 O at 1.80 to 1.94 Å and 2 Al at 2.31 to 2.33 Å. The host's other largest moves are O by 0.55 Å, O by 0.51 Å, O by 0.48 Å and Al by 0.41 Å.", "nearest_atoms_Å": ["In -1.24 0.71 -0.41", "Al 1.24 -0.71 0.41", "O 1.03 0.65 -0.75", "O 0.44 -2.00 -0.66", "O -0.22 -0.75 1.55", "O 2.07 0.57 1.49", "O 1.98 -2.08 1.46", "O 2.86 -0.85 -0.65", "O -2.36 2.46 -0.71", "O -2.10 -1.24 -0.73", "Al 1.22 -0.73 2.72", "Al 1.26 -0.73 -1.92", "O -2.67 0.69 1.57", "Al -3.55 2.05 0.67"]}, "Bader_charges_and_volumes_in_r²SCAN": "In +0.88 e and 15.0 Å³; Al +2.58 e and 2.9 Å³; the perfect host's Al +2.60 e and 3.1 Å³; the perfect host's O -1.73 e and 12.1 Å³", "elastic_dipole_eV": {"r²SCAN": [40.9, 39.0, 56.1, 1.1, 1.8, -2.0], "HSE06": [40.8, 38.8, 55.8, 1.1, 1.9, -1.9], "PBEsol": [38.1, 36.7, 53.3, 0.8, 1.6, -1.7]}, "relaxation_volume_Å3": {"r²SCAN": 28.7, "HSE06": 28.3, "PBEsol": 28.6}, "relaxation_volume_with_the_Fermi_level_at_the_conduction_band_Å3": {"r²SCAN": 36.6, "HSE06": 36.5, "PBEsol": 36.5}}, "saddle": {"charge": 1, "net_spin_μB": 0, "structure_in_r²SCAN": {"point_group_within_0.1_Å": "1", "in_words": "One In has 3 O at 1.93 to 2.11 Å, 1 Al at 2.20 Å, 1 Al at 2.58 Å and 1 Al at 2.79 Å, and lies 0.74 Å from a site of Al, which in the perfect crystal has 6 neighbours at a mean 1.91 Å. One O has 3 Al at 1.75 to 1.89 Å and 1 Al at 2.06 Å, and lies 0.54 Å from a site of O, which in the perfect crystal has 4 neighbours at a mean 1.91 Å. One Al lies between the sites, with 3 O at 1.75 to 1.81 Å, 1 O at 2.02 Å, 1 In at 2.20 Å, 1 Al at 2.31 Å and 2 Al at 2.48 Å. The host's other largest moves are O by 0.74 Å, Al by 0.46 Å, O by 0.39 Å and O by 0.32 Å.", "nearest_atoms_Å": ["In 0.17 1.40 -0.58", "O 0.72 -1.05 0.34", "Al -0.89 -0.35 0.24", "O -2.35 0.63 0.28", "Al -0.16 -2.28 1.29", "O -1.89 -1.85 0.30", "Al 2.07 -0.59 1.59", "O 0.75 2.98 0.36", "O -1.06 -0.59 2.23", "Al 2.11 -0.62 -1.12", "O 1.32 0.76 -2.16", "O -1.01 2.32 -2.08", "Al -2.89 -0.52 -1.21", "Al -2.93 -0.52 1.64", "Al -0.32 3.87 -1.10", "Al -0.32 0.86 -3.27"]}, "Bader_charges_and_volumes_in_r²SCAN": "In +0.65 e and 14.8 Å³; O -1.75 e and 10.8 Å³; Al +2.50 e and 3.1 Å³", "elastic_dipole_eV": {"r²SCAN": [44.2, 61.2, 44.8, -6.8, 1.3, 0.6], "HSE06": [44.0, 61.0, 44.4, -6.9, 1.4, 0.8], "PBEsol": [41.5, 57.3, 42.2, -6.2, 1.2, 0.3]}, "relaxation_volume_Å3": {"r²SCAN": 31.3, "HSE06": 30.9, "PBEsol": 31.1}, "relaxation_volume_with_the_Fermi_level_at_the_conduction_band_Å3": {"r²SCAN": 39.3, "HSE06": 39.1, "PBEsol": 39.0}}, "hop": {"largest_moves_between_its_ends": "Al by (0.5, 1.1, 1.5) Å", "barrier_eV": {"r²SCAN": 1.58, "HSE06": 1.56, "PBEsol": 1.65}, "migration_dipole_eV": {"r²SCAN": [4.3, 21.3, -11.3, -6.8, 1.3, 0.6], "HSE06": [4.2, 21.2, -11.4, -6.9, 1.4, 0.8], "PBEsol": [4.2, 19.9, -11.1, -6.2, 1.2, 0.3]}, "migration_volume_Å3": {"r²SCAN": 2.6, "HSE06": 2.6, "PBEsol": 2.5}, "slopes_of_the_barrier": {"meV_per_%_of_biaxial_strain": {"(0 0 1)": {"r²SCAN": -308, "HSE06": -309, "PBEsol": -296}}, "meV_per_%_of_strain_under_uniaxial_stress": {"[1 0 0]": {"r²SCAN": -12, "HSE06": -10, "PBEsol": -13}, "[0 1 0]": {"r²SCAN": -152, "HSE06": -151, "PBEsol": -148}, "[1 1 0]": {"r²SCAN": -162, "HSE06": -163, "PBEsol": -152}}}, "classical_rates_with_an_assumed_prefactor_of_1e13_per_s": {"at_400_°C": {"log10_of_hops_per_s": {"r²SCAN": 1.2, "HSE06": 1.3, "PBEsol": 0.6}, "factor_at_1_GPa_of_pressure": {"r²SCAN": 0.75, "HSE06": 0.76, "PBEsol": 0.77}, "range_of_the_methods_in_decades": 0.7}, "at_1000_°C": {"log10_of_hops_per_s": {"r²SCAN": 6.7, "HSE06": 6.8, "PBEsol": 6.5}, "factor_at_1_GPa_of_pressure": {"r²SCAN": 0.86, "HSE06": 0.86, "PBEsol": 0.87}, "range_of_the_methods_in_decades": 0.4}}}, "agreement_of_the_methods": "Each of the defect's volumes and slopes has 3 methods. Of the 9 that aren't close to zero, they agree on every sign, and their range is a median 3% of the largest size.", "series_in_r²SCAN": {"hydrostatic_pressure": {"volume_change_%": [-1.5, 0.0, 1.5], "pressure_GPa": [3.96, 0.0, -3.71], "lowest_form": {"mean_distance_from_In_to_its_3_nearest_O_Å": [2.174, 2.186, 2.197]}, "saddle": {"mean_distance_from_In_to_its_3_nearest_O_Å": [2.026, 2.034, 2.041]}, "barrier_eV": [1.646, 1.58, 1.52]}, "biaxial_strain_on_(0 0 1)": {"strain_%": [-2.0, -1.0, 0.0, 1.0, 2.0], "stress_GPa": [-12.97, -6.27, 0.0, 5.85, 11.31], "volume_change_per_unit_strain": 1.53, "lowest_form": {"mean_distance_from_In_to_its_3_nearest_O_Å": [2.14, 2.171, 2.186, 2.2, 2.214]}, "saddle": {"mean_distance_from_In_to_its_3_nearest_O_Å": [2.017, 2.025, 2.034, 2.042, 2.049]}, "barrier_eV": [2.253, 1.886, 1.58, 1.269, 0.954]}, "uniaxial_stress_along_[1 0 0]_unless_another_is_named": {"strain_%": [-1.0, 0.0, 1.0], "stress_GPa": [-4.31, 0.0, 4.23], "volume_change_per_unit_strain": 0.54, "lowest_form": {"direction": ["[1 1 0]", null, "[0 1 0]"], "mean_distance_from_In_to_its_3_nearest_O_Å": [2.182, 2.186, 2.192]}, "saddle": {"direction": ["[1 0 0]", null, "[1 1 0]"], "mean_distance_from_In_to_its_3_nearest_O_Å": [2.03, 2.034, 2.035]}, "barrier_eV": [1.624, 1.58, 1.44]}}, "run_times": ["r²SCAN relaxation and search for lower states of the perfect supercell, in the DFT code (190 atoms): 118 s on 8 vCPUs (AMD EPYC).", "r²SCAN relaxation and search for lower states, in the DFT code, 2 runs (191 atoms): 255 to 397 s each on 8 vCPUs (Intel Xeon).", "r²SCAN relaxations and searches for lower states under strain of the perfect supercell, in the DFT code, 5 runs (190 atoms): 191 to 291 s each on 8 vCPUs (AMD EPYC).", "r²SCAN relaxations and searches for lower states under strain, in the DFT code (191 atoms): 2,138 s on 8 vCPUs (Intel Xeon).", "r²SCAN saddle search and search for lower states, in the DFT code (191 atoms): 1,028 s on 8 vCPUs (Intel Xeon).", "r²SCAN saddle searches and searches for lower states under strain, in the DFT code (191 atoms): 1,035 s on 8 vCPUs (AMD EPYC).", "HSE06 relaxation and search for lower states of the perfect supercell, in the DFT code (190 atoms): 35 s on one H200.", "HSE06 relaxation and search for lower states, in the DFT code (191 atoms): 27 s on one H100.", "HSE06 saddle search and search for lower states, in the DFT code (191 atoms): 33 s on one H100.", "PBEsol relaxation and search for lower states of the perfect supercell, in the DFT code (190 atoms): 55 s on 8 vCPUs (AMD EPYC).", "PBEsol relaxation and search for lower states, in the DFT code (191 atoms): 63 s on 8 vCPUs (AMD EPYC).", "PBEsol saddle search and search for lower states, in the DFT code (191 atoms): 145 s on 8 vCPUs (AMD EPYC)."]}